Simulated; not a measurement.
{"material": "amorphous Nb₀.₈B₀.₂O₂.₃ on GaN", "family": "amorphous insulators on GaN and silicon carbide", "design": {"channel": "GaN", "host": "Nb", "guest": "B", "share": 0.2, "nitrogen": 0}, "what": "one cell of amorphous Nb₀.₈B₀.₂O₂.₃", "formula": "Nb24B6O69", "method": "Quenched from the melt with the learned potential PET-MAD, which also gave the vibrations, and relaxed with its cell in r²SCAN (our DFT code). The gap with vibrations is from one snapshot, so its difference from the gap at rest is noisy. A gap is at Γ. It passes over one filled level for every 20 anions, and up to as many empty ones that are spread over fewer than ten atoms. Our DFT code is version 0.2.0, and VASP is version 6.6.1, in our patched build r10. PET-MAD gives forces in two ways, as the gradient of its energy and by a quicker direct prediction, which needn't agree with it. This cell was quenched with the gradient, and the glasses in the method's own check against measurements with the direct forces. The optical permittivity is from r²SCAN in VASP.", "check_against_measurements": {"summary": "Barriers for holes were compared with 18 photoemission values from three groups, mostly of simple oxides on GaN. A change of insulator within one group's values was 0.63 eV off, against 1.03 eV for predicting no change, but among the metal oxides alone it was hardly better than predicting no change. Barriers for electrons failed the same check (1.6 eV off, no better than no change), and oxynitrides, the interface's own dipole and the other properties are unchecked.", "properties": {"barrier for holes": {"bar": "missed, with an error in a change of 0.63 eV, where 0.5 was allowed and predicting no change gives 1.03", "least_change_taken_as_resolved": "0.65 eV"}}, "failed": {"barrier for electrons": "an error in a change of 1.63 eV, against a bar of 0.50 and 1.60 for predicting no change"}}, "known_limit": "Against 12 measured cases on GaN and SiC, ten of this method's conduction edges were within about 0.8 eV, as often high as low. MgO's was about 3 eV too low, and that of an oxide of Al and Ti 1.5 eV too high. So a change in the barrier for electrons between insulators was no better than predicting none.", "caveats": ["By our own rule, a cell is partly crystallised if its cations' strongest Bragg peak is over half a perfect crystal's. Glassy ones have 0.15 to 0.4 of it, and some lie between.", "The hybrid's gaps of these glasses can miss those of real films by about 2 eV either way. Silica's is 9.9 eV against a measured 8.9 (Afanas'ev and Stesmans, 2000), and MgO's barriers on GaN are 2.3 eV for holes and 0.1 for electrons, against a measured 1.2 and 2.8 (Supardan and colleagues, 2019)."], "quench_ps": 13.8, "partly_crystallised": false, "density_g_cm3": 3.274, "optical_permittivity_zz": 3.362, "gap_ev": {"r2scan": 3.439, "hse06": 4.489, "dielectric_dependent_pbe0": 5.683, "dielectric_dependent_pbe0_with_vibrations": 5.327}, "cations": {"B": {"anions_around": 3.0, "median_bond_angstrom": 1.368}, "Nb": {"anions_around": 5.292, "median_bond_angstrom": 1.942}}, "largest_force_left_ev_angstrom": 0.055, "structure_from_learned_potential": {"lattice_angstrom": [[11.99, 0.0, 0.0], [0.0, 11.99, 0.0], [0.0, 0.0, 11.99]], "sites_fractional": [["B", 0.7747, 0.775, 0.8428], ["O", 0.8604, 0.8029, 0.7751], ["O", 0.6382, 0.9803, 0.6431], ["O", 0.0668, 0.027, 0.2617], ["Nb", 0.9229, 0.2047, 0.6017], ["Nb", 0.3807, 0.2528, 0.5524], ["Nb", 0.4547, 0.8317, 0.0346], ["Nb", 0.2272, 0.5187, 0.6082], ["O", 0.559, 0.0551, 0.8131], ["O", 0.6516, 0.2629, 0.7978], ["O", 0.4453, 0.1529, 0.2333], ["Nb", 0.5687, 0.2731, 0.3062], ["O", 0.0079, 0.7078, 0.9017], ["O", 0.7456, 0.1989, 0.9566], ["O", 0.9897, 0.9685, 0.8555], ["Nb", 0.811, 0.4548, 0.0401], ["Nb", 0.56, 0.9035, 0.7522], ["O", 0.0579, 0.7111, 0.0972], ["B", 0.3165, 0.0709, 0.4389], ["O", 0.4428, 0.2722, 0.4155], ["O", 0.5173, 0.6447, 0.1962], ["O", 0.5179, 0.2051, 0.6184], ["O", 0.7866, 0.1517, 0.6623], ["O", 0.7565, 0.0239, 0.1202], ["O", 0.3296, 0.4381, 0.3334], ["B", 0.359, 0.1868, 0.1614], ["O", 0.2189, 0.5693, 0.9695], ["O", 0.0408, 0.2155, 0.7087], ["Nb", 0.6306, 0.1403, 0.7008], ["Nb", 0.0215, 0.8248, 0.7966], ["B", 0.0868, 0.7332, 0.5859], ["O", 0.4294, 0.0492, 0.4523], ["O", 0.0715, 0.7302, 0.4728], ["O", 0.1789, 0.4168, 0.144], ["Nb", 0.1842, 0.7115, 0.3627], ["Nb", 0.4469, 0.547, 0.3009], ["O", 0.173, 0.811, 0.8542], ["Nb", 0.4663, 0.9898, 0.3042], ["O", 0.0496, 0.8253, 0.642], ["O", 0.6668, 0.8093, 0.8112], ["Nb", 0.9067, 0.6812, 0.0466], ["O", 0.9032, 0.3345, 0.5479], ["O", 0.8588, 0.3308, 0.1107], ["O", 0.3889, 0.9289, 0.1747], ["O", 0.2656, 0.1495, 0.5013], ["O", 0.2678, 0.1182, 0.151], ["Nb", 0.4069, 0.7425, 0.5205], ["O", 0.1616, 0.4154, 0.7088], ["O", 0.9273, 0.5301, 0.9737], ["O", 0.6482, 0.4909, 0.058], ["O", 0.9501, 0.1271, 0.0444], ["O", 0.865, 0.1721, 0.2597], ["Nb", 0.174, 0.4378, 0.3033], ["O", 0.3429, 0.3978, 0.5802], ["O", 0.7634, 0.3878, 0.8997], ["Nb", 0.1758, 0.2701, 0.7788], ["Nb", 0.1705, 0.7108, 0.9839], ["O", 0.841, 0.8087, 0.1338], ["O", 0.5965, 0.861, 0.1041], ["O", 0.2231, 0.3456, 0.9133], ["O", 0.3639, 0.2839, 0.1034], ["O", 0.8347, 0.9446, 0.3209], ["O", 0.3598, 0.6181, 0.6016], ["O", 0.3027, 0.7725, 0.0483], ["O", 0.1879, 0.8278, 0.2617], ["O", 0.2763, 0.8089, 0.4929], ["Nb", 0.5125, 0.5592, 0.0519], ["O", 0.5376, 0.6599, 0.4219], ["Nb", 0.056, 0.0553, 0.9683], ["B", 0.571, 0.7579, 0.3672], ["O", 0.4688, 0.8252, 0.645], ["Nb", 0.2055, 0.9792, 0.2041], ["O", 0.1483, 0.1489, 0.8926], ["Nb", 0.7848, 0.1762, 0.1086], ["O", 0.4882, 0.8398, 0.3856], ["O", 0.5588, 0.435, 0.3095], ["O", 0.5067, 0.6933, 0.9731], ["Nb", 0.7261, 0.8845, 0.2006], ["O", 0.4562, 0.8958, 0.8989], ["O", 0.7874, 0.7198, 0.94], ["Nb", 0.2915, 0.4138, 0.0327], ["O", 0.3853, 0.5103, 0.1498], ["O", 0.9568, 0.0995, 0.4842], ["O", 0.6657, 0.7803, 0.3124], ["O", 0.1046, 0.3211, 0.3502], ["O", 0.1225, 0.5973, 0.2825], ["O", 0.6112, 0.0015, 0.2862], ["O", 0.2963, 0.2193, 0.7094], ["B", 0.7204, 0.2852, 0.8851], ["O", 0.1715, 0.5128, 0.4714], ["O", 0.6649, 0.2323, 0.4025], ["Nb", 0.9309, 0.061, 0.3347], ["O", 0.2728, 0.0156, 0.3498], ["O", 0.4278, 0.4643, 0.9575], ["O", 0.1378, 0.9547, 0.0595], ["O", 0.6541, 0.2371, 0.1702], ["O", 0.1345, 0.6485, 0.646], ["O", 0.8293, 0.5864, 0.1423], ["O", 0.3361, 0.6552, 0.3691]]}, "structure_after_r2scan": {"lattice_angstrom": [[11.71, 0.125, -0.017], [0.125, 12.19, 0.028], [-0.017, 0.028, 12.076]], "sites_fractional": [["B", 0.7744, 0.773, 0.8423], ["O", 0.8631, 0.8021, 0.7776], ["O", 0.6372, 0.9806, 0.6457], ["O", 0.0698, 0.0335, 0.2606], ["Nb", 0.9154, 0.2053, 0.6026], ["Nb", 0.3747, 0.2526, 0.5491], ["Nb", 0.4582, 0.8276, 0.0334], ["Nb", 0.2278, 0.522, 0.609], ["O", 0.5451, 0.0544, 0.809], ["O", 0.641, 0.2588, 0.7996], ["O", 0.4482, 0.15, 0.2361], ["Nb", 0.5644, 0.2728, 0.3058], ["O", 0.0122, 0.7092, 0.9049], ["O", 0.7393, 0.198, 0.9575], ["O", 0.9952, 0.9675, 0.8547], ["Nb", 0.8158, 0.4492, 0.031], ["Nb", 0.5548, 0.9039, 0.75], ["O", 0.0595, 0.7032, 0.0997], ["B", 0.3172, 0.0696, 0.4398], ["O", 0.4333, 0.2722, 0.4109], ["O", 0.5196, 0.6438, 0.1928], ["O", 0.5159, 0.2056, 0.6132], ["O", 0.7867, 0.1448, 0.6734], ["O", 0.7564, 0.0245, 0.1204], ["O", 0.3314, 0.4474, 0.3367], ["B", 0.3599, 0.1857, 0.1652], ["O", 0.2237, 0.5688, 0.9737], ["O", 0.0358, 0.233, 0.7063], ["Nb", 0.6249, 0.138, 0.7031], ["Nb", 0.0264, 0.8256, 0.797], ["B", 0.0882, 0.7397, 0.5855], ["O", 0.4337, 0.0493, 0.4534], ["O", 0.0679, 0.7368, 0.4739], ["O", 0.1787, 0.4248, 0.1501], ["Nb", 0.181, 0.7171, 0.3627], ["Nb", 0.4521, 0.5487, 0.3001], ["O", 0.1793, 0.807, 0.8547], ["Nb", 0.469, 0.9874, 0.3077], ["O", 0.0537, 0.8312, 0.643], ["O", 0.6654, 0.8105, 0.809], ["Nb", 0.9067, 0.6748, 0.0433], ["O", 0.8746, 0.328, 0.5469], ["O", 0.8642, 0.3255, 0.1007], ["O", 0.3881, 0.9292, 0.1787], ["O", 0.2619, 0.145, 0.5028], ["O", 0.2686, 0.1187, 0.1522], ["Nb", 0.4094, 0.7405, 0.5182], ["O", 0.1646, 0.4264, 0.716], ["O", 0.9303, 0.5269, 0.9646], ["O", 0.6503, 0.484, 0.0588], ["O", 0.9489, 0.1223, 0.0425], ["O", 0.8632, 0.1712, 0.2586], ["Nb", 0.1724, 0.4452, 0.309], ["O", 0.3387, 0.3961, 0.5777], ["O", 0.7599, 0.3819, 0.8957], ["Nb", 0.171, 0.2801, 0.7811], ["Nb", 0.1723, 0.7077, 0.9862], ["O", 0.8435, 0.8057, 0.1262], ["O", 0.5989, 0.8613, 0.1044], ["O", 0.2195, 0.3463, 0.921], ["O", 0.3648, 0.2836, 0.1107], ["O", 0.8437, 0.9431, 0.316], ["O", 0.3651, 0.6149, 0.5945], ["O", 0.3056, 0.7711, 0.0523], ["O", 0.1834, 0.8318, 0.262], ["O", 0.2745, 0.8077, 0.4941], ["Nb", 0.5142, 0.5577, 0.0507], ["O", 0.5441, 0.6608, 0.4175], ["Nb", 0.0595, 0.0562, 0.9653], ["B", 0.5767, 0.7578, 0.365], ["O", 0.4694, 0.8235, 0.6419], ["Nb", 0.2108, 0.9789, 0.2025], ["O", 0.1441, 0.1543, 0.8898], ["Nb", 0.7834, 0.1751, 0.1078], ["O", 0.4915, 0.8392, 0.3863], ["O", 0.5616, 0.4335, 0.3123], ["O", 0.5123, 0.6913, 0.9727], ["Nb", 0.7324, 0.8853, 0.1995], ["O", 0.4555, 0.8924, 0.8993], ["O", 0.7843, 0.7137, 0.9366], ["Nb", 0.2914, 0.4119, 0.0385], ["O", 0.3896, 0.5076, 0.152], ["O", 0.9529, 0.1037, 0.4846], ["O", 0.6718, 0.7799, 0.3087], ["O", 0.1093, 0.3273, 0.3556], ["O", 0.1167, 0.6037, 0.2891], ["O", 0.6168, 0.9967, 0.2876], ["O", 0.2914, 0.2275, 0.7085], ["B", 0.7132, 0.282, 0.8847], ["O", 0.1651, 0.5135, 0.4756], ["O", 0.6602, 0.2237, 0.4007], ["Nb", 0.9326, 0.0629, 0.3359], ["O", 0.2757, 0.0141, 0.351], ["O", 0.428, 0.463, 0.9604], ["O", 0.145, 0.9574, 0.0577], ["O", 0.6525, 0.2394, 0.1708], ["O", 0.1369, 0.6546, 0.6447], ["O", 0.832, 0.5788, 0.136], ["O", 0.3369, 0.6599, 0.3666]]}, "run_times": ["r²SCAN and HSE06 on the channel's crystal in our DFT code (4 atoms): 11 s on 16 vCPUs (Intel Xeon).", "melt and quench of the insulator on the channel with PET-MAD, 10 runs (289 atoms): 1,001 to 1,635 s each on 16 vCPUs (AMD EPYC, Intel Xeon).", "r²SCAN relaxation of the stack in our DFT code, 10 runs (379 atoms): 459 to 835 s each on 16 vCPUs (AMD EPYC, Intel Xeon).", "melt, quench and vibrations of the glass with PET-MAD, on its energy's gradient, 6 runs (99 atoms): 3,394 to 3,894 s each on 4 vCPUs (AMD EPYC).", "r²SCAN relaxation of the glass in our DFT code, 6 runs (99 atoms): 163 to 403 s each on 16 vCPUs (AMD EPYC).", "levels of the glass in our DFT code, once with HSE06 and twice with dielectric-dependent PBE0, 6 runs (99 atoms): 235 to 502 s each on 16 vCPUs (AMD EPYC)."]}